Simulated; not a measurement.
{"formula": "LiAcNI", "space_group": "R3m", "property": "effective masses", "method": {"name": "r²SCAN+rVV10 without spin–orbit coupling or phonons, as the bare bands' conductivity masses, averaged over each edge's carriers at 300 K", "program": "The DFT code and BoltzTraP2 26.3.1", "known_error": "In our tests against HSE06 with spin–orbit coupling, r²SCAN's mean masses were 8% off for the electrons of 12 semiconductors and 13% off for the holes of nine, which were mostly too light."}, "notes": ["A carrier's mass is the harmonic mean over directions.", "The distance to the next band is the least at one k-point, among the states within 0.1 eV of the edge.", "Spin–orbit coupling on its heavy atoms can change the masses markedly.", "Coordinates of k are in the reciprocal axes of the conventional cell.", "The remaining notes are on the crystal's structure and ground state.", "The gap in r²SCAN+rVV10 is typically 20 to 30% too narrow, by our tests.", "With spin–orbit coupling a gap in r²SCAN+rVV10 is usually too narrow, so it needn't be nearer the real one than the gap without."], "structure": {"cell": {"a": 4.092, "c": 20.83}, "sites": [["Li", "3a", 0, 0, 0], ["Ac", "3a", 0, 0, 0.4575], ["N", "3a", 0, 0, 0.0904], ["I", "3a", 0, 0, 0.2635]], "relaxed_in": "r²SCAN+rVV10", "starting_structure": "a calculated one from the Alexandria database"}, "values": {"electron_mass_mₑ": 0.31, "electron_masses_by_direction_mₑ": {"in the ab plane": 0.31, "along c": 0.3}, "electron_density_of_states_mass_mₑ": 0.3, "effective_density_of_conduction_states_at_300_K_per_cm3": 4.2e+18, "conduction_bottom_at": "Γ", "distance_to_the_next_conduction_band_eV": 2.31, "hole_mass_mₑ": 1.4, "hole_masses_by_direction_mₑ": {"in the ab plane": 1.2, "along c": 2.4}, "hole_density_of_states_mass_mₑ": 4.5, "effective_density_of_valence_states_at_300_K_per_cm3": 2.4e+20, "valence_top_at": "near k = (0.44, 0.09, 0.56)", "distance_to_the_next_valence_band_eV": 0.08}, "ground_state": {"method": "r²SCAN+rVV10", "program": "dft", "energy_above_hull_meV_per_atom": 26, "magnetic_order": "none"}, "run_times": {"this_property": ["r²SCAN+rVV10 single point with band energies, 7 runs (4 atoms, 108 k-points): from 22 s (bands at 1 k-point) to 55 s (bands at 320 k-points) on 4 vCPUs (Intel Xeon), summing to 4.8 min.", "BoltzTraP2, band interpolation and Boltzmann transport (4 atoms, 3 bands, 591 irreducible k-points): 38 s on 4 vCPUs (AMD EPYC).", "Together these used 22 vCPU-minutes."]}}